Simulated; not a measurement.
{"formula": "CaLaFeTaO6", "space_group": "Pc", "property": "Bader charges", "method": {"name": "r²SCAN+U (U = 2.5 eV on Fe), with Bader's analysis of the density", "program": "our DFT code", "known_error": "In our tests on over 100 crystals, our DFT code's and VASP's mean charges of an element differed by 0.01 e in the median, and by about 0.3 e at most, in perchlorates, where our DFT code's match a calculation with all the electrons."}, "notes": ["A Bader charge is not an oxidation state: in a salt it's usually smaller, and in an alloy it also counts how the atoms share the space.", "Our own script averages the atoms' charges, and gives any maximum of the density on a bond between two like atoms of a non-metal or metalloid to those atoms.", "The values leave out spin–orbit coupling.", "The remaining notes are on the crystal's structure and ground state.", "In our tests on oxides, the gap in r²SCAN with a U missed measured ones by 0.5 eV on average, and was about as often too wide as too narrow.", "r²SCAN+U can choose the wrong magnetic order, or give one to a crystal that really has none."], "caution": "The crystal's structure or ground state is in some doubt; see the notes after the results.", "structure": {"cell": {"a": 5.588, "b": 5.774, "c": 9.545, "beta": 125.11}, "sites": [["Ca", "2a", 0, 0.1927, 0], ["La", "2a", 0.469, 0.3012, 0.4962], ["Fe", "2a", 0.2345, 0.2504, 0.7487], ["Ta", "2a", 0.7323, 0.2462, 0.2466], ["O", "2a", 0.0659, 0.0559, 0.2953], ["O", "2a", 0.3962, 0.4349, 0.1995], ["O", "2a", 0.4934, 0.0354, 0.6987], ["O", "2a", 0.5884, 0.2763, 0.0026], ["O", "2a", 0.8873, 0.2175, 0.4938], ["O", "2a", 0.9688, 0.4657, 0.7997]], "relaxed_in": "r²SCAN+U (U = 2.5 eV on Fe)", "starting_structure": "a calculated one from the Materials Project"}, "values": {"mean_charges_e": {"Ca": 1.61, "La": 2.15, "Fe": 1.48, "Ta": 2.95, "O": -1.37}, "mean_basin_volumes_Å3": {"Ca": 11.8, "La": 17.5, "Fe": 9.3, "Ta": 8.8, "O": 13.1}}, "ground_state": {"method": "r²SCAN+U", "program": "our DFT code", "energy_above_hull_meV_per_atom": 0, "magnetic_order": "antiferromagnetic"}, "notes_on_the_results": {"notes": ["The remaining notes are on the crystal's structure and ground state.", "The lowest calculated mixture of competing phases rests on the fitted energy of Fe, with which that metal's compounds are usually off by 0.1 eV for each of its atoms, and seldom by over 0.3. Alloys and other metal-rich compounds of Fe are left out in r²SCAN+U, and one of them might lower the mixture."]}, "run_times": {"this_property": ["Our DFT code, r²SCAN+U single point with Bader charges (40 atoms, 80 k-points, spin-polarised): 1.7 min on 16 vCPUs (AMD EPYC)."]}}